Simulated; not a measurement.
{"formula": "IBr", "space_group": "Cmcm", "property": "Bader charges", "method": {"name": "r²SCAN+rVV10, with Bader's analysis of the density", "program": "our DFT code", "known_error": "In our tests on over 100 crystals, our DFT code's and VASP's mean charges of an element differed by 0.01 e in the median, and by about 0.3 e at most, in perchlorates, where our DFT code's match a calculation with all the electrons."}, "notes": ["A Bader charge is not an oxidation state: in a salt it's usually smaller, and in an alloy it also counts how the atoms share the space.", "Our own script averages the atoms' charges, and gives any maximum of the density on a bond between two like atoms of a non-metal or metalloid to those atoms.", "The values leave out spin–orbit coupling.", "The remaining notes are on the crystal's structure and ground state.", "The gap of a halide in r²SCAN+rVV10 is typically 25 to 35% too narrow, by our tests."], "structure": {"cell": {"a": 6.885, "b": 4.889, "c": 8.668}, "sites": [["I", "4a", 0, 0, 0], ["Br", "4c", 0, 0.3367, 0.25]], "relaxed_in": "r²SCAN+rVV10", "starting_structure": "a calculated one from the Alexandria database"}, "values": {"mean_charges_e": {"I": 0.23, "Br": -0.23}, "mean_basin_volumes_Å3": {"I": 39.8, "Br": 33.1}}, "ground_state": {"method": "r²SCAN+rVV10", "program": "our DFT code", "energy_above_hull_meV_per_atom": 0, "magnetic_order": "none"}, "run_times": {"this_property": ["Our DFT code, r²SCAN+rVV10 single point with Bader charges (4 atoms, 288 k-points): 17 s on 4 vCPUs (Intel Xeon)."]}}